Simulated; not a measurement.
{"material": "Pnma NiSi(111) on P6₃/mmc V₂GaC(0001)", "family": "joints between two conductors", "design": {"substrate": "V2GaC", "film": "NiSi", "fit": 1}, "method": "One abrupt interface between two stoichiometric slabs in vacuum, at 0 K, with the film strained to the substrate. Indices are on the axes of each space group's standard setting. Each crystal was relaxed beforehand in r²SCAN+rVV10 in VASP. The learned potential PET-MAD ranked its faces and endings, and with D3 chose the arrangement, and but for magnetic metals and some other magnets set the film's thinning and inner displacements and each slab's far face, which DFT holds as they are. r²SCAN+rVV10 in our DFT code (PAW, 480 eV, dipole correction) relaxed up to 6 Å on each side of the interface, and the same atoms of each slab alone, for up to three pairs of endings. The values are those of the pair with the highest work of separation less the cost of its two cuts, which is the potential's less what the bare slabs gain in DFT.", "check_against_measurements": {"summary": "The works were compared with published values for 30 pairs. The 6 pairs of solid elements, whose values rest on estimated surface energies, were 0.27 J/m² off (root mean square), but the 24 of a metal on a carbide, nitride or boride, mostly measured as liquid drops and then raised by 28% (the median by which the solid metals' calculated surface energies exceed their liquids' measured surface tensions), were 1.3 J/m² too high on average, and their differences hardly beat predicting none (1.15 against 1.26 J/m²). The work functions of 41 faces, nearly all of elements, were 0.31 eV off, and 0.11 eV too low on average. Works between other compounds, and the distance, are unchecked. About a fifth of the library was added after this comparison: most of its magnets, ordered alloys and semimetals, every crystal of over 24 atoms, and those with Pr, Nd or a noble gas.", "properties": {"work of separation": {"bar": "missed, with an error in a change of 1.18 J/m², against a bar of 0.45 and 1.44 for predicting no change", "least_change_taken_as_resolved": "1.45 J/m²"}, "contact potential": {"bar": "missed, with an error in a change of 0.41 eV, against a bar of 0.30 and 0.82 for predicting no change", "least_change_taken_as_resolved": "0.45 eV"}}}, "warnings": ["Nothing tests how far the two crystals would react in time, or whether this interface could be grown. Other faces, endings or oxygen contents can give very different values."], "substrate": {"formula": "V2GaC", "space_group": "P6_3/mmc", "lattice_lengths_A": [2.912, 2.912, 12.758], "face": "(0001)", "cells_in_the_ending": 1, "outer_planes_before_relaxing": "V, C at 1.1 Å, V at 2.2 Å", "on_the_relaxed_bare_face": "each element's outermost atom lies at a depth of 0.0 Å for V, 1.0 Å for C and 4.2 Å for Ga", "bare_work_function_eV": 4.87}, "film": {"formula": "NiSi", "space_group": "Pnma", "lattice_lengths_A": [5.109, 3.329, 5.567], "face": "(111)", "cells_in_the_ending": 1, "outer_planes_before_relaxing": "NiSi, NiSi₂ at 0.4 Å, Si at 0.8 Å, Ni₂ at 1.6 Å", "on_the_relaxed_bare_face": "each element's outermost atom lies at a depth of 0.0 Å for Si and 0.1 Å for Ni", "note": "The lattice lengths are the unstrained crystal's, and the bare levels the strained film's.", "bare_work_function_eV": 4.78}, "fit": "2 cells of NiSi(111) on 11 of V₂GaC(0001), with [10-1] along [5-4-10], in 80.8 Å² and 168 atoms; the film is strained by +4.5% and +1.8% in the plane and −1.5% along its normal", "values": {"work_of_separation_J_per_m2": 4.88, "shortest_distance_across_A": 2.4, "contact_potential_eV": -0.08}, "standard_errors": {"work_of_separation_J_per_m2": 0.08, "contact_potential_eV": 0.01, "shortest_distance_across_A": 0.07}, "definitions": {"work_of_separation_J_per_m2": "The energy to part the interface into two relaxed slabs, with the film still strained.", "shortest_distance_across_A": "The shortest distance between an atom of the substrate and one of the film.", "contact_potential_eV": "The film's work function less the substrate's, on the bare faces that join.", "standard_errors": "Rough allowances for tied endings, a field in a slab, charge in r²SCAN's bands or a semimetal's gap on the k-mesh. They aren't statistical, and leave out the method's own error."}, "search": ["the learned potential PET-MAD, with D3's dispersion, relaxed 96 placings of 6 pairs of endings, and has a work of separation of 5.45 J/m² for this one", "V₂GaC ends, before relaxing and in one cell of its face, in V, C at 1.1 Å, V at 2.2 Å", "NiSi ends, before relaxing and in one cell of its face, in NiSi, NiSi₂ at 0.4 Å, Si at 0.8 Å, Ni₂ at 1.6 Å"], "other_endings": ["in the same DFT with NiSi ending in Ni, NiSi at 0.8 Å, NiSi₂ at 1.2 Å, Si at 1.5 Å (the cut goes through a plane of Ni₂, and leaves it partly filled, with Ni), which ranks 0.08 J/m² behind: contact potential −0.06 eV and work of separation 4.72 J/m², with a bare work function of 4.81 eV for NiSi and Ni–V nearest across (its joined cell's furthest atom, of Ni, moved 1.21 Å; less sure, for a rearranged joined cell)", "in the same DFT with NiSi ending in Ni₂, NiSi at 1.1 Å, NiSi₂ at 1.4 Å, Si at 1.8 Å, which ranks 0.13 J/m² behind: contact potential −0.09 eV and work of separation 4.75 J/m², with a bare work function of 4.77 eV for NiSi and Ni–V nearest across (its joined cell's furthest atom, of Ni, moved 2.03 Å; less sure, for a rearranged joined cell and a rearranged bare slab)", "another pair of endings ties with the first, in this ranking or in the potential's alone, so its values could have come first"], "bonding": "shortest distance across 2.40 Å (Si–V, the film's atom first); contacts within 1.17 times their covalent radii and 0.7 Å of both atoms' shortest: Si–V 29.7 per nm² at 2.40–2.95 Å, Ni–V 16.1 per nm² at 2.41–3.16 Å", "structure": {"cell_A": [[-1.456, 7.566, 0.0], [-10.192, -2.522, 0.0], [0.0, 0.0, 38.4]], "symbols": "Ga V C V Ga V C V Ga V C V Ga V C V Ga V C V Ga V C V Ga V C V Ga V C V Ga V C V Ga V C V Ga V C V Ga V C V Ga V C V Ga V C V Ga V C V Ga V C V Ga V C V Ga V C V Ga V C V Ga V C V Ga V C V Ga V C V Ni Ni Si Ni Si Si Ni Si Ni Ni Si Ni Si Si Ni Si Ni Ni Si Ni Si Si Ni Si Ni Ni Si Ni Si Si Ni Si Ni Ni Si Ni Si Si Ni Si Ni Ni Si Ni Si Si Ni Si Ni Ni Si Ni Si Si Ni Si Ni Ni Si Ni Si Si Ni Si Ni Ni Si Ni Si Si Ni Si Ni Ni Si Ni Si Si Ni Si", "substrate_atoms": 88, "positions_from_the_learned_potential_A": [[-8.74, 1.69, 7.47], [-7.28, 0.84, 9.55], [-8.74, 0.0, 10.65], [-8.74, 1.68, 11.75], [-7.29, 0.83, 13.85], [-8.72, 1.65, 15.96], [-8.71, -0.01, 17.13], [-7.25, 0.87, 18.29], [-10.19, 4.21, 7.47], [-8.74, 3.37, 9.55], [-10.19, 2.52, 10.65], [-10.19, 4.21, 11.75], [-8.76, 3.36, 13.86], [-10.21, 4.23, 15.98], [-10.2, 2.53, 17.03], [-8.75, 3.35, 18.08], [-5.82, 1.69, 7.47], [-4.37, 0.84, 9.55], [-5.83, 0.0, 10.65], [-5.83, 1.68, 11.75], [-4.38, 0.83, 13.84], [-5.84, 1.65, 15.95], [-5.82, 0.01, 17.09], [-4.29, 0.85, 18.12], [-7.28, 4.21, 7.47], [-5.82, 3.37, 9.55], [-7.28, 2.52, 10.65], [-7.28, 4.21, 11.75], [-5.84, 3.36, 13.84], [-7.32, 4.21, 15.93], [-7.29, 2.5, 17.03], [-5.84, 3.37, 18.03], [-7.28, -0.84, 7.47], [-7.28, 5.89, 9.55], [-8.74, 5.05, 10.65], [-7.28, -0.84, 11.75], [-7.3, 5.9, 13.86], [-7.3, -0.82, 16.01], [-8.76, 5.07, 17.07], [-7.26, 5.88, 18.12], [-2.91, 1.69, 7.47], [-1.46, 0.84, 9.55], [-2.91, 0.0, 10.65], [-2.91, 1.68, 11.75], [-1.43, 0.83, 13.85], [-2.89, 1.67, 15.9], [-2.9, -0.01, 17.0], [-1.5, 0.86, 18.15], [-4.37, 4.21, 7.47], [-2.91, 3.37, 9.55], [-4.37, 2.52, 10.65], [-4.37, 4.21, 11.75], [-2.91, 3.37, 13.83], [-4.38, 4.23, 15.91], [-4.36, 2.52, 16.96], [-2.9, 3.37, 17.99], [-4.37, -0.84, 7.47], [-4.37, 5.89, 9.55], [-5.83, 5.05, 10.65], [-4.37, -0.84, 11.75], [-4.37, 5.9, 13.84], [-4.37, -0.83, 15.95], [-5.83, 5.06, 16.98], [-4.39, 5.86, 18.25], [-10.19, -0.84, 7.47], [-8.74, -1.68, 9.55], [-0.0, 0.0, 10.65], [-10.19, -0.84, 11.75], [-8.73, -1.68, 13.86], [-10.16, -0.87, 15.99], [-1.47, 7.55, 17.13], [-8.76, -1.71, 18.31], [-1.46, 4.21, 7.47], [-10.19, 0.84, 9.55], [-1.46, 2.52, 10.65], [-1.46, 4.21, 11.75], [-10.17, 0.82, 13.85], [-1.42, 4.21, 15.91], [-1.43, 2.52, 17.0], [-10.16, 0.84, 18.12], [-2.91, 6.73, 7.47], [-1.46, 5.89, 9.55], [-2.91, 5.05, 10.65], [-2.91, 6.73, 11.75], [-1.45, 5.9, 13.85], [-2.91, 6.72, 15.97], [-2.92, 5.05, 16.98], [-1.49, 5.82, 18.17], [-1.97, 7.11, 30.93], [-4.01, 5.26, 30.54], [-4.43, -1.07, 30.21], [-2.38, 3.2, 29.9], [-1.71, 1.05, 29.87], [-9.13, -1.75, 29.97], [-9.94, 3.67, 29.64], [-2.0, 5.45, 29.52], [-4.03, 6.83, 28.69], [-5.92, 4.84, 28.56], [-2.06, 3.57, 27.73], [-10.16, 5.4, 27.63], [-3.78, 0.69, 27.41], [-1.01, 0.53, 27.43], [-1.88, 5.89, 27.26], [-4.16, 5.16, 27.09], [-6.12, 6.41, 26.33], [-2.27, 1.96, 26.05], [-8.64, -1.87, 25.35], [-0.7, -0.07, 25.17], [-1.6, 5.29, 25.01], [-3.18, 0.15, 24.97], [-4.09, 5.5, 24.81], [-0.51, 2.25, 24.65], [-2.56, 3.52, 23.88], [-10.29, 4.08, 23.64], [-0.66, 0.28, 22.89], [-2.97, -0.4, 22.61], [-3.65, 5.09, 22.58], [-0.98, 4.76, 22.58], [-10.62, 0.05, 22.39], [-2.67, 1.85, 22.27], [-9.09, -1.91, 21.4], [-2.12, 6.26, 21.19], [-2.69, -0.06, 20.29], [-4.89, -0.76, 20.35], [-0.37, 1.9, 20.15], [-3.17, 4.53, 20.14], [-7.96, 4.54, 20.13], [-10.23, 3.87, 20.07], [-6.34, 2.07, 30.93], [-8.38, 0.22, 30.54], [-10.25, 1.45, 30.21], [-8.2, 5.73, 29.9], [-7.54, 3.58, 29.87], [-4.77, 3.3, 29.97], [-4.12, 1.15, 29.64], [-6.37, 0.41, 29.52], [-8.4, 1.79, 28.69], [-10.29, -0.21, 28.56], [-6.43, -1.47, 27.73], [-4.33, 2.88, 27.63], [-9.61, 3.21, 27.41], [-6.83, 3.05, 27.43], [-6.25, 0.85, 27.26], [-8.52, 0.12, 27.09], [-10.49, 1.36, 26.33], [-8.1, 4.48, 26.05], [-4.27, 3.18, 25.35], [-6.52, 2.46, 25.17], [-5.97, 0.24, 25.01], [-9.01, 2.67, 24.97], [-8.46, 0.46, 24.81], [-6.33, 4.75, 24.62], [-6.87, -1.58, 23.94], [-4.47, 1.54, 23.69], [-6.44, 2.72, 22.86], [-8.73, 2.03, 22.68], [-8.18, -0.21, 22.59], [-5.42, -0.28, 22.57], [-6.3, 5.06, 22.34], [-8.51, 4.33, 22.29], [-4.49, 3.23, 21.73], [-6.8, 1.03, 21.23], [-8.66, 1.95, 20.21], [-0.83, 4.19, 20.34], [-5.65, 4.6, 20.15], [-7.3, -0.88, 20.18], [-2.76, 2.2, 20.08], [-5.21, 2.01, 19.99]], "relaxed_positions_A": [[-8.74, 1.69, 7.47], [-7.28, 0.84, 9.55], [-8.74, 0.0, 10.65], [-8.74, 1.68, 11.75], [-7.28, 0.83, 13.84], [-8.72, 1.66, 15.93], [-8.71, -0.01, 17.11], [-7.26, 0.87, 18.27], [-10.19, 4.21, 7.47], [-8.74, 3.37, 9.55], [-10.19, 2.52, 10.65], [-10.19, 4.21, 11.75], [-8.75, 3.35, 13.84], [-10.21, 4.23, 15.95], [-10.2, 2.53, 17.01], [-8.74, 3.37, 18.07], [-5.82, 1.69, 7.47], [-4.37, 0.84, 9.55], [-5.83, 0.0, 10.65], [-5.83, 1.68, 11.75], [-4.36, 0.84, 13.84], [-5.83, 1.65, 15.93], [-5.82, 0.02, 17.09], [-4.29, 0.83, 18.13], [-7.28, 4.21, 7.47], [-5.82, 3.37, 9.55], [-7.28, 2.52, 10.65], [-7.28, 4.21, 11.75], [-5.84, 3.36, 13.83], [-7.31, 4.21, 15.9], [-7.28, 2.51, 17.01], [-5.83, 3.37, 18.03], [-7.28, -0.84, 7.47], [-7.28, 5.89, 9.55], [-8.74, 5.05, 10.65], [-7.28, -0.84, 11.75], [-7.29, 5.9, 13.85], [-7.29, -0.82, 15.98], [-8.75, 5.06, 17.04], [-7.26, 5.87, 18.11], [-2.91, 1.69, 7.47], [-1.46, 0.84, 9.55], [-2.91, 0.0, 10.65], [-2.91, 1.68, 11.75], [-1.42, 0.83, 13.84], [-2.89, 1.67, 15.89], [-2.89, -0.02, 17.01], [-1.5, 0.87, 18.15], [-4.37, 4.21, 7.47], [-2.91, 3.37, 9.55], [-4.37, 2.52, 10.65], [-4.37, 4.21, 11.75], [-2.9, 3.37, 13.83], [-4.38, 4.22, 15.88], [-4.35, 2.51, 16.97], [-2.89, 3.38, 18.0], [-4.37, -0.84, 7.47], [-4.37, 5.89, 9.55], [-5.83, 5.05, 10.65], [-4.37, -0.84, 11.75], [-4.36, 5.91, 13.83], [-4.37, -0.83, 15.93], [-5.83, 5.05, 16.97], [-4.41, 5.83, 18.24], [-10.19, -0.84, 7.47], [-8.74, -1.68, 9.55], [-0.0, 0.0, 10.65], [-10.19, -0.84, 11.75], [-8.72, -1.67, 13.85], [-10.15, -0.87, 15.96], [-1.46, 7.55, 17.13], [-8.73, -1.71, 18.28], [-1.46, 4.21, 7.47], [-10.19, 0.84, 9.55], [-1.46, 2.52, 10.65], [-1.46, 4.21, 11.75], [-10.17, 0.82, 13.84], [-1.43, 4.2, 15.89], [-1.42, 2.52, 17.0], [-10.16, 0.85, 18.11], [-2.91, 6.73, 7.47], [-1.46, 5.89, 9.55], [-2.91, 5.05, 10.65], [-2.91, 6.73, 11.75], [-1.45, 5.9, 13.84], [-2.9, 6.73, 15.96], [-2.93, 5.05, 16.97], [-1.48, 5.81, 18.14], [-1.95, 7.13, 30.97], [-3.99, 5.28, 30.58], [-4.4, -1.06, 30.25], [-2.35, 3.22, 29.94], [-1.69, 1.07, 29.91], [-9.11, -1.74, 30.01], [-9.91, 3.68, 29.67], [-1.98, 5.47, 29.56], [-4.01, 6.84, 28.73], [-5.89, 4.85, 28.6], [-2.04, 3.58, 27.76], [-10.13, 5.42, 27.67], [-3.76, 0.7, 27.45], [-0.98, 0.54, 27.47], [-1.86, 5.9, 27.29], [-4.13, 5.18, 27.13], [-6.1, 6.42, 26.37], [-2.25, 1.97, 26.09], [-8.61, -1.85, 25.39], [-0.67, -0.05, 25.2], [-1.57, 5.3, 25.04], [-3.16, 0.16, 25.01], [-4.06, 5.51, 24.85], [-0.48, 2.26, 24.67], [-2.52, 3.51, 23.93], [-10.28, 4.09, 23.67], [-0.67, 0.28, 22.91], [-2.98, -0.41, 22.64], [-3.65, 5.07, 22.62], [-0.98, 4.76, 22.59], [-10.59, 0.05, 22.41], [-2.67, 1.85, 22.28], [-9.09, -1.92, 21.42], [-2.14, 6.25, 21.2], [-2.68, -0.09, 20.28], [-4.91, -0.75, 20.35], [-0.37, 1.9, 20.15], [-3.22, 4.53, 20.15], [-8.07, 4.61, 20.16], [-10.28, 3.88, 20.05], [-6.31, 2.08, 30.97], [-8.36, 0.23, 30.58], [-10.23, 1.47, 30.25], [-8.18, 5.74, 29.94], [-7.51, 3.59, 29.91], [-4.74, 3.31, 30.01], [-4.09, 1.16, 29.67], [-6.34, 0.42, 29.56], [-8.37, 1.8, 28.73], [-10.26, -0.19, 28.6], [-6.41, -1.46, 27.76], [-4.31, 2.89, 27.67], [-9.58, 3.22, 27.45], [-6.81, 3.06, 27.47], [-6.22, 0.86, 27.29], [-8.5, 0.13, 27.13], [-10.47, 1.38, 26.37], [-8.07, 4.49, 26.09], [-4.25, 3.19, 25.39], [-6.5, 2.47, 25.2], [-5.94, 0.26, 25.04], [-8.98, 2.68, 25.01], [-8.43, 0.47, 24.85], [-6.3, 4.76, 24.65], [-6.84, -1.57, 23.98], [-4.45, 1.56, 23.74], [-6.44, 2.73, 22.9], [-8.73, 2.04, 22.71], [-8.16, -0.2, 22.62], [-5.42, -0.24, 22.57], [-6.3, 5.08, 22.36], [-8.5, 4.35, 22.32], [-4.52, 3.23, 21.75], [-6.81, 1.06, 21.24], [-8.65, 1.99, 20.2], [-0.85, 4.19, 20.32], [-5.72, 4.6, 20.13], [-7.34, -0.82, 20.16], [-2.79, 2.19, 20.1], [-5.23, 2.02, 19.98]], "largest_force_eV_per_A": 0.03}, "run_times": ["structure search with the learned potential PET-MAD and D3 (168 atoms): 660 s on 16 vCPUs (AMD EPYC).", "r²SCAN+rVV10 relaxation of a slab in our DFT code, 7 runs (80 to 168 atoms): 58 to 387 s each on 16 vCPUs (AMD EPYC).", "r²SCAN+rVV10 single point of a slab in our DFT code, 7 runs (80 to 168 atoms): 24 to 374 s each on 16 vCPUs (AMD EPYC)."]}